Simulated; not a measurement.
{"formula": "RbGaMo2O8", "space_group": "P-3m1", "property": "refractive index and optical absorption", "method": {"name": "r²SCAN by independent particles, moved to HSE06's gap, without excitons, local fields, phonons or spin–orbit coupling", "program": "dft", "known_error": "In our tests on 54 crystals with direct gaps over 1.2 eV, it missed the refractive index measured below the gap by 3% on average, while Abbe numbers were about a quarter too high, and absorption near the edge was often only half the measured."}, "notes": ["The onsets share the error of HSE06's gap. In our tests on 35 oxides of early transition metals to which it gave over 4 eV, HSE06's gap was always wider than the measured one, mostly an edge of absorption, by 1.0 eV on average.", "The remaining notes are on the crystal's structure and ground state.", "In a wide-gap oxide of Ti, V, Nb, Ta, Mo or W, the gap in r²SCAN is typically 0 to 15% below the measured edge of absorption, by our tests."], "structure": {"cell": {"a": 5.65, "c": 7.484}, "sites": [["Rb", "1a", 0, 0, 0], ["Ga", "1b", 0, 0, 0.5], ["Mo", "2d", "1/3", "2/3", 0.2721], ["O", "2d", "1/3", "2/3", 0.0422], ["O", "6i", 0.1605, 0.8395, 0.345]], "relaxed_in": "r²SCAN", "starting_structure": "a calculated one from the Open Quantum Materials Database"}, "values": {"refractive_index_at_long_wavelengths": 1.83, "electronic_permittivity": 3.36, "refractive_index_at_589_nm": 1.87, "refractive_index_at_589_nm_by_polarisation": {"across c": 1.86, "along c": 1.89}, "birefringence_at_long_wavelengths": 0.03, "birefringence_at_589_nm": 0.032, "abbe_number": 31, "onset_of_direct_absorption_at_1_per_μm_eV": 5.76, "onset_above_band_gap_eV": 0.22, "onset_of_direct_absorption_at_10_per_μm_eV": 5.83, "direct_absorption_at_589_nm_per_μm": 0, "efficiency_of_an_ideal_solar_cell_0.5_μm_thick_by_direct_absorption_percent": 0.0}, "ground_state": {"method": "r²SCAN", "program": "dft", "energy_above_hull_meV_per_atom": 0, "magnetic_order": "none"}, "notes_on_the_results": {"notes": ["Every transition is moved up by 1.08 eV, which makes the least direct gap 5.59 eV, as in HSE06. The band gap in HSE06 is 5.55 eV, and without phonons nothing is absorbed between the two.", "The transition across r²SCAN's least direct gap, at M, is forbidden or nearly so: its Kane energy 2|p|²/m is under 0.01 eV. The first transition at that point whose mean Kane energy is 1 eV or more lies 0.31 eV higher.", "The polarisations' onsets lie close together: their spread, from where one reaches 1 per μm to where all do, is 0.05 eV.", "Up to 13 eV, the mean ε₂, smoothed by 0.1 eV, has 5 peaks, of which the lowest in energy and the most prominent are 5.3 at 6.4 eV, 4.6 at 8.5 eV, 3.5 at 10.5 eV and 4.3 at 11.2 eV."]}, "run_times": {"this_property": ["HSE06 single point with band energies (12 atoms, 36 k-points, bands at 3 k-points): 15 s on 16 vCPUs (AMD EPYC).", "r²SCAN single point with independent-particle optics (12 atoms, 100 k-points, 101 bands, k·p interpolation between the k-points): 54 s on 4 vCPUs (Intel Xeon).", "r²SCAN single point with independent-particle optics (12 atoms, 100 k-points, 1 k-point for the optics, 36 empty bands): 18 s on 4 vCPUs (Intel Xeon).", "Together these used 8.8 vCPU-minutes."]}}